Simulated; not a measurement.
{"formula": "KVPO4·H2O", "space_group": "Pmn2_1", "property": "effective masses", "method": {"name": "r²SCAN+U without spin–orbit coupling or phonons, as the bare bands' conductivity masses, averaged over each edge's carriers at 300 K", "program": "The DFT code and BoltzTraP2 26.3.1"}, "notes": ["A carrier's mass is the harmonic mean over directions.", "The distance to the next band is the least at one k-point, among the states within 0.1 eV of the edge.", "The moments are held in their order, which a real crystal may have lost at 300 K. Another order, even of nearly the same energy, can halve or double a heavy mass.", "Values are capped at 50 mₑ. A heavier mass is only rough, and the interpolation's noise can make it far too light.", "These masses can depend strongly on the U, and with the same U two codes differed by a quarter in one of our tests. Real carriers in such a crystal may hop as small polarons, which are left out.", "Coordinates of k are in the reciprocal axes of the conventional cell.", "The remaining notes are on the crystal's structure and ground state.", "In our tests on oxides, the gap in r²SCAN with a U missed measured ones by 0.5 eV on average, and was about as often too wide as too narrow.", "r²SCAN+U can choose the wrong magnetic order, or give one to a crystal that really has none."], "caution": "Some of these results are doubtful; see the notes after them.", "structure": {"cell": {"a": 5.618, "b": 8.301, "c": 4.806}, "sites": [["K", "2a", 0, 0.0439, 0], ["V", "2a", 0, 0.4853, 0.132], ["H", "4b", 0.1379, 0.3011, 0.5583], ["P", "2a", 0, 0.7184, 0.5513], ["O", "2a", 0, 0.2887, 0.4363], ["O", "2a", 0, 0.6856, 0.8637], ["O", "2a", 0, 0.898, 0.4937], ["O", "4b", 0.2194, 0.6342, 0.4079]], "relaxed_in": "r²SCAN+U (U = 1 eV on V)", "starting_structure": "a calculated one from the Open Quantum Materials Database"}, "values": {"electron_mass_mₑ": 0.49, "electron_masses_by_direction_mₑ": {"along a": 0.48, "along c": 0.49, "along b": 0.51}, "electron_density_of_states_mass_mₑ": 0.49, "effective_density_of_conduction_states_at_300_K_per_cm3": 8.6e+18, "conduction_bottom_at": "Γ", "distance_to_the_next_conduction_band_of_its_spin_eV": 1.09, "hole_mass_mₑ": 15, "hole_masses_by_direction_mₑ": {"along a": 7.0, "along c": 17, "along b": "over 50"}, "hole_density_of_states_mass_mₑ": 12, "effective_density_of_valence_states_at_300_K_per_cm3": 9.9e+20, "valence_top_at": "zone-boundary point k = (0.5, 0.5, 0)", "distance_to_the_next_valence_band_of_its_spin_eV": 0.03}, "ground_state": {"method": "r²SCAN+U", "program": "dft", "energy_above_hull_meV_per_atom": 20, "magnetic_order": "antiferromagnetic"}, "notes_on_the_results": {"notes": ["Holes, whose edge lies at the zone-boundary point k = (0.5, 0.5, 0): 7.00 mₑ along a, 16.6 along c and 1600 along b, with a harmonic mean of 14.7. Their density-of-states mass, with all bands and valleys, is 11.6 mₑ. At the edge's own wavevector, the next band of its spin lies 0.09 eV lower. Among the states within 0.1 eV of the edge, that vertical distance falls to about 0.03 eV."], "on_the_method": {"known_error": "We have no test on magnets or on bands as narrow as its holes', whose masses depend strongly on the functional and the U, and whose real carriers often hop as small polarons."}}, "run_times": {"this_property": ["r²SCAN+U single point with band energies, 6 runs (20 atoms, 180 k-points, spin-polarised): from 38 s (bands at 73 k-points) to 86 s (bands at 152 k-points) on 16 vCPUs (Intel Xeon), summing to 6.4 min.", "BoltzTraP2, band interpolation and Boltzmann transport (20 atoms, 8 bands, 342 irreducible k-points): 21 s on 4 vCPUs (Intel Xeon).", "Together these used 1.7 vCPU-hours."]}}